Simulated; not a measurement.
{"reaction": "[Ti(NEtMe)4]2 → 2 Ti(NEtMe)4", "what": "Splitting the dimer of tetrakis(ethylmethylamido)titanium, in the gas", "ligands": {"NEtMe": "ethylmethylamido"}, "about": "Each species is calculated as one uncharged molecule in vacuum, in its lowest form found, whatever its form in a real solid, liquid or vapour. Molecules are chosen to fill series, and some have never been made.", "series": ["Splitting the dimer of M(NEtMe)4, in the gas", "Splitting the dimer of TiZ4, in the gas"], "method": {"program": "The DFT code, in Gaussian basis sets, with all electrons and scalar relativity (X2C).", "structures": "Shapes, conformers and spins were searched with the learned potential OrbMol-v2. The lowest few of each spin were then relaxed in PBE0-D3(BJ), which also gave the harmonic vibrations. That used x2c-TZVPPall on C and H, and the energies' basis on other atoms.", "energies": "Single points on those structures, each with a search for lower electronic states, in x2c-TZVPPall (quadruple zeta from K on) with added diffuse functions, and with no counterpoise correction. Open shells are unrestricted, and so is a singlet where that lowers it. Each species has the spin that is lowest in ωB97M-V, which is the main method. ωB97M(2) is a double hybrid.", "thermal_terms": "An ideal gas at 1 bar, of rigid rotors with PBE0-D3(BJ)'s unscaled harmonic vibrations. The entropy of modes under about 100 cm⁻¹ is damped by Grimme's formula. Only one conformer counts, so entropies and free energies of floppy molecules are rough. All the methods share these terms, and the spin–orbit shift.", "charges_and_bond_orders": "Intrinsic charges and spin populations come from the DFT code's own form of intrinsic atomic orbitals, and bond orders are Wiberg–Mayer indices in similar orbitals.", "spin_orbit_coupling": "Only degenerate radicals' first-order lowering is counted, from their PBE0 orbitals, or for a free atom from the DFT code's built-in PBE atom."}, "check_against_measurements": "This reaction counts as unchecked, as the check had too few cases like it. On 20 measured enthalpies of splitting dimers (halides of Li, Na, K, Al, Ga, In, Sn and Fe, and Al2Me6), ωB97M-V is off by a mean of 5 kJ/mol (3.1%), and passes the marks that were set beforehand.", "check_of_the_search": "Of 139 random reactions that were searched again, with 2.5 times the effort and other random starts, 0 of 263 species and 2 of 32 saddles came out over 4 kJ/mol lower. The largest fall in a barrier was 41 kJ/mol (13%). The reaction enthalpies moved by a mean of 0.1 kJ/mol (0.04%). That leaves out 1 whose repeat hadn't ended.", "products_less_reactants": {"enthalpy_at_298_K_kJ_per_mol": {"ωB97M-V": 35.8, "PBE0-D3(BJ)": 33.5, "r²SCAN-D4": 30.8, "ωB97M(2)": 31.7}, "agreement": "The 4 values agree on its sign. They span 5 kJ/mol, or 14% of ωB97M-V's.", "its_parts_kJ_per_mol": {"ωB97M-V electronic energy": 42.0, "spin–orbit shift": 0.0, "PBE0-D3(BJ) zero-point energy": -3.5, "heating to 298 K": -2.7}, "PBE0-D3(BJ)_entropy_at_298_K_J_per_mol_K": 207, "ωB97M-V_Gibbs_energy_at_1_bar_kJ_per_mol": {"298 K": -26, "500 K": -72, "700 K": -118}, "D3(BJ)_dispersion's_part_of_PBE0's_value_kJ_per_mol": 45.8}, "ceilings_on_the_rate": {"method": "A rough ceiling, as no path was searched: the equilibrium constant, times the rate at which the two products would rejoin if every collision of hard spheres 5 Å across did so, and at most kT/h. A barrier to rejoining, a change of spin or the need to line up makes the real rate lower, perhaps by powers of ten. It's the forward rate alone, in the high-pressure limit, so a small molecule at a reactor's pressure can be far slower, and a surface far faster. The rates aren't checked against measurements, and an error of 10 kJ/mol changes one 8-fold at 300 °C. The methods share their entropies, whose error can be tenfold too, and isn't in the spread.", "200 °C": "In every method it's at the cap that kT/h sets, 10^13.0 per s, so the energies don't limit it.", "300 °C": "In every method it's at the cap that kT/h sets, 10^13.1 per s, so the energies don't limit it.", "400 °C": "In every method it's at the cap that kT/h sets, 10^13.1 per s, so the energies don't limit it."}, "species": [{"species": "[Ti(NEtMe)4]2", "name": "tetrakis(ethylmethylamido)titanium dimer", "formula": "C24H64N8Ti2", "spin": "singlet", "starts_relaxed": {"by the learned potential": 136, "by DFT, until clearly higher": 3}, "in_PBE0-D3(BJ)": {"bonds_to_the_centre": [{"ligand": "NEtMe", "count": 6, "distances_Å": {"Ti–N": 1.903}, "bond_order": 0.97, "relaxed_force_constant_N_per_m": 306, "ligand's_intrinsic_charge_e": -0.32}, {"ligand": "NEtMe", "count": 2, "distances_Å": {"Ti–N": 1.915}, "bond_order": 0.93, "relaxed_force_constant_N_per_m": 284, "ligand's_intrinsic_charge_e": -0.35}], "angles_degrees": {"N–Ti–N": [105, 109, 110, 111, 112]}, "distance_between_the_centres_Å": 5.843, "bond_order_between_the_centres": 0.0, "centre's_charge_e": {"intrinsic": 1.32, "Bader": 2.12}, "dipole_moment_D": 0.0, "highest_filled_level_eV": -5.69, "orbital_gap_eV": 5.27, "zero_point_energy_kJ_per_mol": 2314.7, "entropy_at_298_K_J_per_mol_K": 1222, "strongest_harmonic_infrared_bands_[cm⁻¹,km/mol]": [[613, 330], [908, 391], [1019, 699], [2959, 318], [2970, 711]], "atoms_Å": "Ti 0.000 0.000 0.000; C -0.923 -1.581 3.560; C -0.212 -1.910 2.255; N 0.489 -0.797 1.658; C 1.661 -0.385 2.389; H -1.450 -2.459 3.942; H -1.653 -0.785 3.404; H -0.223 -1.255 4.331; H 0.494 -2.738 2.428; H -0.950 -2.283 1.539; H 2.181 0.412 1.856; H 1.427 -0.008 3.393; H 2.367 -1.220 2.512; C 1.471 -3.378 -1.329; C 1.992 -1.961 -1.127; N 0.990 -0.939 -1.317; C 0.669 -0.678 -2.698; H 2.272 -4.109 -1.196; H 0.685 -3.597 -0.604; H 1.059 -3.516 -2.330; H 2.832 -1.780 -1.815; H 2.391 -1.873 -0.115; H -0.035 0.153 -2.789; H 1.568 -0.402 -3.267; H 0.211 -1.540 -3.203; C 2.877 2.486 -0.457; C 1.426 2.502 -0.914; N 0.524 1.828 -0.008; C 0.109 2.628 1.118; H 3.510 3.041 -1.153; H 3.243 1.459 -0.407; H 2.992 2.939 0.530; H 1.357 2.032 -1.898; H 1.095 3.540 -1.052; H -0.476 3.503 0.800; H 0.958 2.996 1.710; H -0.519 2.043 1.797; C -3.760 0.481 1.200; C -2.892 0.772 -0.017; N -1.881 -0.223 -0.285; C -2.414 -1.480 -0.747; H -4.301 -0.461 1.095; H -3.147 0.419 2.101; H -4.499 1.273 1.341; H -3.544 0.885 -0.899; H -2.401 1.738 0.121; H -3.087 -1.337 -1.606; H -2.984 -2.015 0.025; H -1.606 -2.141 -1.070; Ti -1.131 3.050 -4.854; C -0.212 4.645 -8.406; C -0.929 4.968 -7.102; N -1.624 3.849 -6.509; C -2.793 3.433 -7.243; H 0.309 5.527 -8.786; H 0.523 3.855 -8.248; H -0.908 4.313 -9.178; H -1.640 5.791 -7.276; H -0.195 5.345 -6.384; H -3.309 2.631 -6.712; H -2.556 3.061 -8.248; H -3.505 4.264 -7.363; C -2.625 6.416 -3.532; C -3.135 4.994 -3.723; N -2.123 3.981 -3.533; C -1.794 3.730 -2.152; H -3.432 7.140 -3.665; H -1.845 6.638 -4.264; H -2.208 6.564 -2.535; H -3.969 4.810 -3.029; H -3.540 4.897 -4.733; H -1.085 2.903 -2.060; H -2.689 3.452 -1.578; H -1.339 4.597 -1.654; C -4.002 0.561 -4.396; C -2.550 0.544 -3.942; N -1.650 1.221 -4.847; C -1.235 0.424 -5.974; H -4.634 0.004 -3.700; H -4.368 1.589 -4.442; H -4.119 0.112 -5.384; H -2.479 1.010 -2.956; H -2.218 -0.495 -3.808; H -0.647 -0.450 -5.659; H -2.083 0.056 -6.567; H -0.608 1.011 -6.653; C 2.627 2.571 -6.056; C 1.764 2.284 -4.835; N 0.750 3.277 -4.570; C 1.280 4.536 -4.111; H 3.163 3.517 -5.959; H 2.011 2.624 -6.956; H 3.370 1.782 -6.195; H 2.418 2.178 -3.955; H 1.276 1.315 -4.967; H 1.952 4.398 -3.251; H 1.848 5.070 -4.885; H 0.470 5.196 -3.791"}}, {"species": "Ti(NEtMe)4", "name": "tetrakis(ethylmethylamido)titanium", "formula": "C12H32N4Ti", "spin": "singlet", "starts_relaxed": {"by the learned potential": 48, "by DFT, until clearly higher": 2}, "in_PBE0-D3(BJ)": {"bonds_to_the_centre": [{"ligand": "NEtMe", "count": 4, "distances_Å": {"Ti–N": 1.903}, "bond_order": 0.96, "relaxed_force_constant_N_per_m": 300, "ligand's_intrinsic_charge_e": -0.33}], "angles_degrees": {"N–Ti–N": [109, 110]}, "centre's_charge_e": {"intrinsic": 1.32, "Bader": 2.12}, "dipole_moment_D": 0.1, "highest_filled_level_eV": -5.7, "orbital_gap_eV": 5.26, "zero_point_energy_kJ_per_mol": 1155.6, "entropy_at_298_K_J_per_mol_K": 714, "strongest_harmonic_infrared_bands_[cm⁻¹,km/mol]": [[910, 160], [1018, 405], [2959, 164], [2969, 560], [3120, 181]], "atoms_Å": "Ti 0.000 0.000 0.000; C 3.824 1.124 -0.043; C 2.542 1.394 -0.819; N 1.346 1.345 -0.012; C 1.185 2.476 0.869; H 3.786 0.136 0.421; H 3.981 1.861 0.747; H 4.691 1.159 -0.706; H 2.448 0.657 -1.621; H 2.617 2.377 -1.309; H 1.965 2.529 1.641; H 1.209 3.425 0.314; H 0.224 2.422 1.387; C 0.140 -3.539 1.696; C -0.631 -2.227 1.670; N 0.192 -1.040 1.581; C 1.014 -0.799 2.735; H 0.758 -3.638 0.803; H -0.550 -4.386 1.731; H 0.790 -3.607 2.569; H -1.272 -2.167 2.564; H -1.315 -2.242 0.812; H 0.414 -0.781 3.658; H 1.794 -1.560 2.870; H 1.516 0.165 2.644; C -4.020 -0.152 0.178; C -2.849 0.539 0.865; N -1.727 0.800 -0.004; C -1.958 1.853 -0.962; H -4.423 0.451 -0.638; H -4.830 -0.333 0.887; H -3.706 -1.112 -0.237; H -3.200 1.484 1.309; H -2.505 -0.082 1.696; H -1.040 2.071 -1.518; H -2.271 2.785 -0.469; H -2.729 1.597 -1.701; C -1.557 -2.440 -2.688; C -0.692 -1.188 -2.681; N 0.198 -1.095 -1.547; C 1.332 -1.982 -1.619; H -0.953 -3.349 -2.703; H -2.205 -2.459 -3.567; H -2.189 -2.468 -1.798; H -0.107 -1.145 -3.613; H -1.345 -0.311 -2.686; H 1.948 -1.775 -2.507; H 1.047 -3.042 -1.659; H 1.973 -1.857 -0.742"}}], "notes_on_the_results": {"remarks": ["The lowest dimer found is a loose pair, with no bonded bridge."]}, "run_times": ["search over shapes, conformers and spins, with the learned potential OrbMol-v2, 2 runs (49 to 98 atoms): 634 to 9,854 s each on 4 vCPUs (AMD EPYC).", "PBE0-D3(BJ) relaxations and vibrations, in the DFT code (98 atoms): 325 s on one H200.", "single points in four functionals, with PBE0's charges and bond orders, in the DFT code (98 atoms): 96 s on one H200.", "PBE0-D3(BJ) relaxations and vibrations, in the DFT code (49 atoms): 437 s on 32 vCPUs (AMD EPYC).", "single points in four functionals, with PBE0's charges and bond orders, in the DFT code (49 atoms): 184 s on 32 vCPUs (AMD EPYC)."]}